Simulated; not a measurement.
{"formula": "La6Au2S", "space_group": "P2_1/c", "property": "relaxed structure and formation energy", "method": {"name": "r²SCAN", "program": "our DFT code", "known_error": "On alloys and other crystals with few anions or none in our tests, it missed measured formation enthalpies by 0.05 eV per atom and volumes by 1.5% on average. Its competing phases and elements may have used any of our builds. Put on one zero, their energies agreed within 0.13 meV per atom in nine of ten, but about one magnetic run in fifty ended in another state."}, "notes": ["A learned potential took the relaxation's first steps, and DFT finished it. No distortion of lower symmetry was looked for, except any that an order of spins or orbitals brings, so the crystal may be unstable against one.", "The values with spin–orbit coupling rest on a further run, with no atom moved and the spins started along c. All the others leave it out. In our tests on six compounds, our DFT code and VASP differed by 0.01 eV per atom on average in the coupling's effect on the formation energy.", "The hull is built from a list of measured and predicted phases of these elements, in the same method. Most of those were relaxed by a learned potential and then loosely by DFT, which in a few left the potential's cell as it was.", "In our tests the cohesive energies of 22 transition metals missed by 0.4 eV per atom on average, and a compound carries its elements' errors in proportion.", "The states at the Fermi level are averaged over about 0.1 eV.", "A label such as La1 counts that element's sites, in the structure's order.", "The formation energy is relative to double hcp La, fcc Au and orthorhombic S₈.", "Our list of phases has no other structure of this formula, so none was compared."], "caution": "Some of these results are doubtful; see the notes after them.", "structure": {"cell": {"a": 7.034, "b": 7.675, "c": 12.666, "beta": 121.26}, "sites": [["La", "4e", 0.0987, 0.0347, 0.2519], ["La", "4e", 0.2385, 0.6709, 0.0661], ["La", "4e", 0.404, 0.1908, 0.0707], ["Au", "4e", 0.3284, 0.1147, 0.7636], ["S", "2a", 0, 0, 0]], "relaxed_in": "r²SCAN", "before_relaxation": {"source": "a calculated one from the Alexandria database", "space_group": "P2_1/c", "cell": {"a": 6.961, "b": 7.698, "c": 12.67, "beta": 121.6}, "sites": [["La", "4e", 0.0978, 0.0317, 0.2498], ["La", "4e", 0.2343, 0.6756, 0.0651], ["La", "4e", 0.4026, 0.19, 0.0655], ["Au", "4e", 0.3283, 0.1146, 0.7584], ["S", "2a", 0, 0, 0]]}}, "values": {"formation_energy_eV_per_atom": -0.907, "energy_above_hull_meV_per_atom": 55, "cohesive_energy_eV_per_atom": 4.62, "band_gap_eV": 0.0, "states_at_fermi_level_per_eV_per_atom": 0.94, "unenhanced_sommerfeld_coefficient_mJ_per_K2_per_mol_of_atoms": 2.22, "density_g_per_cm3": 7.16, "volume_Å3_per_atom": 32.47, "magnetic_order": "ferromagnetic", "kind_of_order_is_decided_in_this_method": false, "net_moment_μB_per_formula_unit": 1.51, "formation_energy_with_spin_orbit_eV_per_atom": -0.924, "band_gap_with_spin_orbit_eV": 0.0, "states_at_fermi_level_with_spin_orbit_per_eV_per_atom": 0.95, "dimensions_of_bonding": 3, "is_polar": false, "nearest_neighbours_Å": {"La–S": 2.9, "La–Au": 3.06}, "neighbours": {"La1": "1 S at 2.90 Å, 2 Au at 3.10 and 3.12 Å and 11 La at 3.90 to 4.21 Å", "La2": "1 S at 2.91 Å, 2 Au at 3.13 Å and 10 La at 3.86 to 4.15 Å [1 more Au at 4.03 Å]", "La3": "1 S at 2.90 Å, 3 Au (1 at 3.06, 1 at 3.14 and 1 at 3.69 Å) and 10 La at 3.86 to 4.15 Å", "Au": "7 La (6 at 3.06 to 3.14 and 1 at 3.69 Å)", "S": "6 La (4 at 2.90 and 2 at 2.91 Å) [SLa₆ octahedron]"}, "lowest_mixture_of_other_formulas": [{"formula": "La2Au", "space_group": "Pnma", "share_of_atoms": 0.667, "formation_energy_eV_per_atom": -0.632, "structure_is_from": "the Materials Project"}, {"formula": "LaS", "space_group": "Fm-3m", "share_of_atoms": 0.222, "formation_energy_eV_per_atom": -2.435, "structure_is_from": "the Materials Project"}, {"formula": "La", "share_of_atoms": 0.111}], "energy_above_that_mixture_meV_per_atom": 55}, "notes_on_the_results": {"notes": ["The magnetic order is undecided, since a rougher run with opposed spins, which are slight within the atomic spheres, ended near or below parallel spins and wasn't followed up. DFT often gives a metal weak moments that the real one lacks, so this one's may not be real."]}, "run_times": {"relaxation_and_ground_state": ["The learned potential PET-MAD, first guess at the structure, which DFT may not use (18 atoms): 20 s on 4 vCPUs (AMD EPYC).", "Our DFT code, r²SCAN single point (18 atoms, 24 k-points, spin-polarised): 2.0 min on 4 vCPUs (Intel Xeon).", "Our DFT code, r²SCAN single point, 10 runs (18 atoms): from 20 s (60 k-points, light settings) to 2.5 min (60 k-points, spin-polarised, light settings) on 16 vCPUs (Intel Xeon), summing to 13 min.", "Our DFT code, r²SCAN relaxation, 2 runs (18 atoms, 72 k-points): 49 s (5 steps) and 3.8 min (spin-polarised, 6 steps) on 16 vCPUs (Intel Xeon).", "Our DFT code, r²SCAN single point with band energies (18 atoms, 168 k-points, bands at 136 k-points, spin-polarised): 3.7 min on 16 vCPUs (Intel Xeon).", "Our DFT code, r²SCAN single point with density of states (18 atoms, 36 k-points, 288-point k-mesh for the density of states, spin-polarised): 2.2 min on 16 vCPUs (Intel Xeon).", "Our DFT code, r²SCAN+SOC single point with density of states (18 atoms, 36 k-points, 288-point k-mesh for the density of states): 9.0 min on 16 vCPUs (Intel Xeon).", "Together these used 8.9 vCPU-hours."]}}